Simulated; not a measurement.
{"formula": "Y5ZnS4", "space_group": "I4/m", "property": "Bader charges", "method": {"name": "r²SCAN, with Bader's analysis of the density", "program": "our DFT code", "known_error": "In our tests on over 100 crystals, our DFT code's and VASP's mean charges of an element differed by 0.01 e in the median, and by about 0.3 e at most, in perchlorates, where our DFT code's match a calculation with all the electrons."}, "notes": ["Sites are numbered by element in the order of the structure's list, and are given only where an element's atoms differ by 0.05 e or more.", "A Bader charge is not an oxidation state: in a salt it's usually smaller, and in an alloy it also counts how the atoms share the space.", "Our own script averages the atoms' charges, and gives any maximum of the density on a bond between two like atoms of a non-metal or metalloid to those atoms.", "Electrons between the atoms, as in an electride, count as an atom's unless the density has a maximum there."], "values": {"mean_charges_e": {"Y": 1.72, "Zn": -1.99, "S": -1.65}, "charges_of_unlike_sites_e": {"Y1": 1.63, "Y2": 1.74}, "mean_basin_volumes_Å3": {"Y": 15.7, "Zn": 30.9, "S": 27.4}}, "structure": {"cell": {"a": 8.851, "c": 5.597}, "sites": [["Y", "2a", 0, 0, 0], ["Y", "8h", 0.1995, 0.3992, 0], ["Zn", "2b", 0, 0, 0.5], ["S", "8h", 0.0988, 0.6964, 0]], "relaxed_in": "r²SCAN", "starting_structure": "a calculated one from the Alexandria database"}, "ground_state": {"method": "r²SCAN", "program": "our DFT code", "energy_above_hull_meV_per_atom": 0, "magnetic_order": "none"}, "run_times": {"this_property": ["Our DFT code, r²SCAN single point with Bader charges (10 atoms, 384 k-points): 20 s on 4 vCPUs (AMD EPYC)."]}}